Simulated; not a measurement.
{"title": "Pd dissolved in Hf", "series": ["Guests in Hf, between the sites", "Guests in Hf, on the host's site", "Pd in elemental metals, between the sites", "Pd in elemental metals, on the host's site"], "method": "Plane-wave PAW DFT in our DFT code, in a neutral periodic cell of the ideal crystal, of fixed size, at 0 K, with no zero-point energy or spin–orbit coupling. The learned potential PET-MAD-S 1.6 proposed starting structures, and gives none of the values. r²SCAN relaxed them with quicker settings: a 2×2×2 k-mesh, a smearing of 0.2 eV, coarser grids, larger cores for a host's late metals, and plane waves that fade out around 390 eV. r²SCAN's energies are single points at those structures, on a 5×5×5 mesh (interpolated from a coarser one) with that cutoff at 390 eV and a search for lower electronic and magnetic states, and are extrapolated from a smearing of 0.1 eV to none. PBEsol, RPBE and optB86b-vdW gave single points on the coarse mesh, with spin only where r²SCAN has moments and with those structures stretched to each one's own lattice, and take r²SCAN's correction for the mesh.", "definitions": "A solution energy is that of putting one guest atom in the crystal, and is positive where that costs energy. The guest comes from face-centred cubic Pd. A removed host atom joins the host. A relaxation volume is by how much the defect would swell the crystal at a fixed shape (which the bulk modulus also assumes), from the cell's pressure. The strain energy is roughly what that swelling would take off the solution energy, and hasn't been taken off. A route's highest saddle includes the making of any vacancy, and so is its activation energy in equilibrium, along its easiest direction. Routes and sites that aren't listed aren't compared, and may be lower.", "known_errors": "These solution energies haven't been checked against measurements. Fast diffusers' activation energies in Ti and Zr were on average 24% off the measured ones. That misses our mark for the values. In metals, solutes' activation energies by vacancies were on average 6% off the measured ones, and their differences 74%. That misses our mark for the differences. In tests, a final mesh 1.6 times as dense moved 9 solution energies by 0.03 eV on average (0.9% of their size, and 0.06 eV at most). Cells of twice the size moved 15 solution energies by 0.05 eV on average (1.4% of their size, and 0.19 eV at most). VASP in our DFT code's place moved 9 solution energies by 0.01 eV on average (0.3% of their size, and 0.03 eV at most).", "host": {"name": "Hf", "structure": "hexagonal close-packed", "space_group": "P6_3/mmc (194)", "r²SCAN lattice constants, Å": [3.199, 3.199, 5.047], "r²SCAN bulk modulus, GPa": 110, "supercell": "96 sites, at least 12.79 Å from their images"}, "sites": {"on the Hf site": {"solution energy, eV": {"r²SCAN": -0.46, "PBEsol": -0.6, "RPBE": -0.54, "optB86b-vdW": -0.61}, "agreement": "r²SCAN, PBEsol, RPBE and optB86b-vdW put it from -0.61 to -0.46 eV, a spread of 33% of r²SCAN's value.", "in r²SCAN": {"guest's nearest atoms' distances, Å": {"Hf": [3.06, 3.07, 3.07, 3.07, 3.08, 3.08, 3.16, 3.16, 3.17, 3.18, 3.19, 3.2]}, "guest's moment, μB": 0.0, "relaxation volume, Å³": -9.3, "those distances in the perfect crystal, Å": {"Hf": [3.13, 3.13, 3.13, 3.13, 3.13, 3.13, 3.2, 3.2, 3.2, 3.2, 3.2, 3.2]}, "guest's distance from the site, Å": 0.02, "largest move of a host atom, Å": 0.07, "strain energy of the fixed cell, eV": 0.01, "atoms around the guest (x y z from it, Å)": "Hf 1.56 -0.90 -2.48; Hf -1.58 -0.89 -2.47; Hf -0.01 1.82 -2.47; Hf 1.56 -0.89 2.49; Hf -1.58 -0.89 2.49; Hf -0.01 1.82 2.49; Hf 1.53 -2.76 0.01; Hf 3.16 0.07 0.01; Hf -1.55 -2.76 0.01; Hf 1.62 2.74 0.01; Hf -3.19 0.07 0.01; Hf -1.65 2.74 0.01"}}, "added, as an interstitial": {"solution energy, eV": {"r²SCAN": 1.77, "PBEsol": 1.77, "RPBE": 1.72, "optB86b-vdW": 1.78}, "agreement": "r²SCAN, PBEsol, RPBE and optB86b-vdW put it from 1.72 to 1.78 eV, a spread of 3% of r²SCAN's value.", "in r²SCAN": {"form": "The guest lies off the sites, 1.36 Å from the nearest. Empty or shared site: Hf (1.4 Å from the guest). An atom of Hf lies off the sites, 2.42 Å from the guest.", "guest's nearest atoms' distances, Å": {"Hf": [2.42, 2.48, 2.51, 2.82, 2.87, 2.95, 3.08]}, "guest's moment, μB": 0.0, "relaxation volume, Å³": 22.0, "atoms around the guest (x y z from it, Å)": "Hf -2.15 0.49 -1.00; Hf 2.36 0.14 -0.74; Hf 0.46 -1.07 2.22; Hf 0.40 -2.74 -0.54; Hf 0.42 2.76 -0.69; Hf -1.22 1.89 1.91; Hf 0.31 -0.80 -2.96; Hf 1.98 1.84 1.90; Hf -2.76 -0.90 1.87", "strain energy of the fixed cell, eV": 0.08}}}, "compared": {"lowest of these sites": {"r²SCAN": "Hf site", "PBEsol": "Hf site", "RPBE": "Hf site", "optB86b-vdW": "Hf site"}, "each route's highest saddle over the guest on its lowest site, eV": {"as an interstitial": {"r²SCAN": 2.26, "PBEsol": 2.4, "RPBE": 2.31, "optB86b-vdW": 2.42}, "by vacancies": {"r²SCAN": 3.2, "PBEsol": 3.06, "RPBE": 2.81, "optB86b-vdW": 2.99}}, "lowest of these routes": {"r²SCAN": "as an interstitial", "PBEsol": "as an interstitial", "RPBE": "as an interstitial", "optB86b-vdW": "as an interstitial"}}, "run_times": ["r²SCAN relaxation of the perfect supercell, in our DFT code (96 atoms): 105 s on 16 vCPUs (AMD EPYC).", "r²SCAN single points at the full cutoff, on the fine mesh with a search for lower electronic states, and on the coarse mesh, in our DFT code (96 atoms): 1,167 s on 32 vCPUs (AMD EPYC).", "single points in PBEsol, RPBE, optB86b-vdW, in our DFT code (96 atoms): 333 s on 8 vCPUs (AMD EPYC).", "relaxations of a reference crystal or molecule in each functional, in our DFT code, 4 runs (1 to 2 atoms): 7 to 14 s each on 8 vCPUs (AMD EPYC, Intel Xeon).", "a search for single sites' forms with the learned potential PET-MAD-S 1.6, which only proposes structures (96 atoms): 53 s on 4 vCPUs (AMD EPYC).", "r²SCAN relaxations of one site, in our DFT code (96 atoms): 234 s on 8 vCPUs (AMD EPYC 9755).", "r²SCAN single points at the full cutoff, on the fine mesh with a search for lower electronic states, and on the coarse mesh, in our DFT code, 6 runs (96 to 97 atoms): 49 to 64 s each on one H100.", "single points in PBEsol, RPBE, optB86b-vdW, in our DFT code, 2 runs (96 to 97 atoms): 18 to 43 s each on one H100.", "a search for forms and paths with the learned potential PET-MAD-S 1.6, which only proposes structures (97 atoms): 386 s on 8 vCPUs (Intel Xeon).", "a stretch of the search for the lowest path, which is many r²SCAN relaxations and elastic bands, in our DFT code (97 atoms): 2,014 s on one H100."]}